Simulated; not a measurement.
{"formula": "Cs2LiCr(CN)6", "space_group": "P2_1/c", "property": "band gap", "method": {"name": "HSE06, without phonons or spin–orbit coupling", "program": "dft", "known_error": "In our tests on 44 magnetic insulators of 3d metals, HSE06 missed the measured gap, mostly an edge of absorption, by 0.7 eV on average, and was usually too wide."}, "notes": ["HSE06 can open a false gap in a magnetic chalcogenide, pnictide or intermetallic compound of V, Cr, Fe, Co or Ni that is really a metal, or make a real gap far too wide: in one of our tests three times the measured one.", "Excitations within a partly filled d shell can absorb light far below this gap.", "Coordinates of k are in the reciprocal axes of the conventional cell.", "The remaining notes are on the crystal's structure and ground state.", "r²SCAN can choose the wrong magnetic order, or give one to a crystal that really has none."], "values": {"band_gap_eV": 4.68, "gap_type": "indirect", "valence_top_at": "zone-boundary point k = (0.5, 0.5, 0)", "conduction_bottom_at": "Γ", "least_direct_gap_eV": 4.78, "least_direct_gap_at": "zone-boundary point k = (0, 0, 0.5)"}, "structure": {"cell": {"a": 7.513, "b": 7.615, "c": 13.043, "beta": 124.81}, "sites": [["Cs", "4e", 0.2409, 0.0333, 0.7496], ["Li", "2a", 0, 0, 0], ["Cr", "2d", 0.5, 0, 0.5], ["C", "4e", 0.2708, 0.1653, 0.4839], ["C", "4e", 0.344, 0.0033, 0.3104], ["C", "4e", 0.3169, 0.7116, -0.0175], ["N", "4e", 0.1412, 0.2402, 0.9751], ["N", "4e", 0.2534, 0.007, 0.2025], ["N", "4e", 0.211, 0.6686, 0.4712]], "relaxed_in": "r²SCAN", "starting_structure": "a measured one from the Crystallography Open Database"}, "ground_state": {"method": "r²SCAN", "program": "dft", "energy_above_hull_meV_per_atom": 160, "band_gap_eV": 2.89, "magnetic_order": "antiferromagnetic"}, "notes_on_the_results": {"notes": ["The remaining notes are on the crystal's structure and ground state.", "The spins lie 7.5 Å or more apart and hardly couple, so they would be paramagnetic at all but the lowest temperatures."]}, "run_times": {"this_property": ["HSE06 single point with band energies (32 atoms, 12 k-points, bands at 3 k-points, spin-polarised): 9.7 min on 16 vCPUs (Intel Xeon)."]}}